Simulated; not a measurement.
{"material": "Zn₀.₄₃₇₅Mg₀.₅₆₂₅Se/In₀.₃₇₅Al₀.₁₈₇₅Ga₀.₄₃₇₅As on InP(110)", "family": "junctions between semiconductors of different families", "design": {"substrate": "InP", "face": "110", "first": "Zn0.4375Mg0.5625Se", "second": "In0.375Al0.1875Ga0.4375As"}, "junction": "Zn₀.₄₃₇₅Mg₀.₅₆₂₅Se/In₀.₃₇₅Al₀.₁₈₇₅Ga₀.₄₃₇₅As on InP(110)", "substrate": "InP", "face": "110", "method": "VASP. Each layer is strained to the substrate's lattice and relaxed in r²SCAN+rVV10. Its band edges are HSE06's, plus the shift that spin–orbit coupling gives the valence edge in r²SCAN. A superlattice of the two, relaxed in r²SCAN, lines them up. An alloy's conduction edge is the centre of its lowest unfolded valley. Its valence edge comes from the centre of its cell's three top levels, split again by the standard three-band formula, with its parents' calculated splitting under this strain and the cell's own strength of spin–orbit coupling.", "check_against_measurements": {"summary": "Against 14 measured junctions between families, the barrier for holes missed by 0.38 eV on average and by up to 0.75. Ten have germanium or its tin alloy as one side, six of them from one laboratory, and all ten steps came out too large in size. Only two join a III–V to a II–VI, and both came out about 0.2 eV too small. The other two, with silicon and copper chloride, came out 0.6 eV too small, and silicon-rich layers were left out of these rules after that was seen. Ten were measured on (001), where the offset depends on the interface's make-up, and all were calculated on (110). Barriers for electrons missed by 0.34 on average, their changes were no better than predicting none, and the gaps weren't scored.", "properties": {"barrier for holes": {"bar": "missed, with values 0.38 eV off on average against a bar of 0.34, though its error in a change is 0.17 where predicting no change has 0.49", "least_change_taken_as_resolved": "0.65 eV"}}, "failed": {"barrier for electrons": "an error in a change of 0.34 eV, against a bar of 0.17 and 0.33 for predicting no change"}}, "limits": "The atoms are at rest and the interfaces abrupt. Each layer is taken as coherent and uniform, whether or not it could be grown so. This method's gaps are mostly too small, by up to about 0.3 eV in cubic III–V compounds, 0.5 in cubic II–VI ones and 0.9 in ZnO, so it can close a narrow gap that is really open. Real interfaces between families mix and dope each other, which is left out. Against the centre of the top levels in cells of 256 atoms, in r²SCAN without spin–orbit coupling, an alloy's valence edge was mostly within 0.04 eV, but up to 0.12 too low in alloys of very unlike anions, whose highest, partly localised level lay up to 0.18 above it. The small cell also mixes the valleys, so the conduction edge can lie 0.3 eV above the cell's lowest level, and is then uncertain by about 0.1.", "definition": "A barrier is the step in energy that a carrier meets in passing from the first layer into the second, as the mean of the superlattice's two interfaces. For electrons it is the second layer's conduction edge less the first's, and for holes the first layer's valence edge less the second's.", "barriers_eV": {"HSE06": {"electrons": -0.489, "holes": -1.43}, "HSE06 with spin–orbit coupling": {"electrons": -0.489, "holes": -1.416}}, "alignment_as_calculated": "of type I, with both carriers in the second layer, though its smaller barrier is near enough to zero for the method's error to change the type", "first_layer": {"material": "Zn0.4375Mg0.5625Se", "cell": "one special quasirandom structure of 32 atoms", "unstrained_a_by_Vegards_law_A": 5.809, "mean_strain_in_plane_percent": 1.31, "strain_along_growth_axis_percent": -1.08, "mean_tensile_stress_in_plane_GPa": 1.3, "mean_bond_lengths_A": {"Mg–Se": 2.57, "Zn–Se": 2.477}, "band_gap_eV": {"HSE06": 2.874, "HSE06 with spin–orbit coupling": 2.787}, "HSE06_valleys_above_conduction_edge_eV": {"Γ": [0.0], "X": [1.1, 1.11, 1.08], "Δ": [1.27, 1.27, 1.24], "L": [1.29, 1.28, 1.51, 1.48]}, "splitting_of_top_two_valence_bands_from_its_parents_under_this_strain_eV": 0.1, "small_cells_own_highest_level_above_the_valence_edge_eV": -0.002, "structure_before_relaxing": {"cell_A": [[8.323, 0.0, 0.0], [0.0, 11.77, 0.0], [0.0, 0.0, 8.151]], "symbols": ["Zn", "Se", "Zn", "Se", "Mg", "Se", "Mg", "Se", "Zn", "Se", "Zn", "Se", "Mg", "Se", "Zn", "Se", "Zn", "Se", "Mg", "Se", "Mg", "Se", "Mg", "Se", "Mg", "Se", "Zn", "Se", "Mg", "Se", "Mg", "Se"], "positions_A": [[0.0, 0.0, 1.019], [0.0, 1.471, 3.057], [2.081, 2.942, 3.057], [2.081, 4.414, 1.019], [0.0, 0.0, 5.095], [0.0, 1.471, 7.132], [2.081, 2.942, 7.132], [2.081, 4.414, 5.095], [0.0, 5.885, 1.019], [0.0, 7.356, 3.057], [2.081, 8.828, 3.057], [2.081, 10.299, 1.019], [0.0, 5.885, 5.095], [0.0, 7.356, 7.132], [2.081, 8.828, 7.132], [2.081, 10.299, 5.095], [4.161, 0.0, 1.019], [4.161, 1.471, 3.057], [6.242, 2.942, 3.057], [6.242, 4.414, 1.019], [4.161, 0.0, 5.095], [4.161, 1.471, 7.132], [6.242, 2.942, 7.132], [6.242, 4.414, 5.095], [4.161, 5.885, 1.019], [4.161, 7.356, 3.057], [6.242, 8.828, 3.057], [6.242, 10.299, 1.019], [4.161, 5.885, 5.095], [4.161, 7.356, 7.132], [6.242, 8.828, 7.132], [6.242, 10.299, 5.095]]}, "structure_after_relaxing": {"cell_A": [[8.323, 0.0, 0.0], [0.0, 11.77, 0.0], [0.0, 0.0, 8.126]], "symbols": ["Zn", "Se", "Zn", "Se", "Mg", "Se", "Mg", "Se", "Zn", "Se", "Zn", "Se", "Mg", "Se", "Zn", "Se", "Zn", "Se", "Mg", "Se", "Mg", "Se", "Mg", "Se", "Mg", "Se", "Zn", "Se", "Mg", "Se", "Mg", "Se"], "positions_A": [[0.028, -0.043, 1.04], [0.064, 1.46, 2.995], [2.06, 2.918, 3.006], [2.024, 4.449, 1.073], [0.011, -0.074, 5.052], [0.002, 1.382, 7.159], [2.071, 2.896, 7.144], [2.094, 4.354, 5.018], [0.03, 5.93, 1.04], [0.004, 7.45, 2.984], [2.071, 8.841, 3.007], [2.08, 10.31, 1.015], [0.037, 5.901, 5.052], [0.063, 7.374, 7.171], [2.062, 8.825, 7.152], [2.059, 10.173, 5.081], [4.135, -0.037, 1.043], [4.088, 1.481, 2.988], [6.252, 2.92, 3.015], [6.311, 4.517, 1.013], [4.118, -0.074, 5.049], [4.161, 1.397, 7.163], [6.253, 2.899, 7.143], [6.247, 4.43, 5.083], [4.15, 5.92, 1.042], [4.17, 7.508, 3.034], [6.263, 8.857, 3.012], [6.244, 10.389, 1.084], [4.148, 5.919, 5.049], [4.092, 7.427, 7.118], [6.244, 8.829, 7.162], [6.236, 10.25, 5.03]]}}, "second_layer": {"material": "In0.375Al0.1875Ga0.4375As", "cell": "one special quasirandom structure of 32 atoms", "unstrained_a_by_Vegards_law_A": 5.817, "mean_strain_in_plane_percent": 1.17, "strain_along_growth_axis_percent": -0.78, "mean_tensile_stress_in_plane_GPa": 1.6, "mean_bond_lengths_A": {"Al–As": 2.482, "Ga–As": 2.48, "In–As": 2.624}, "band_gap_eV": {"HSE06": 0.955, "HSE06 with spin–orbit coupling": 0.883}, "HSE06_valleys_above_conduction_edge_eV": {"Γ": [0.0], "L": [0.63, 0.6, 0.81, 0.8], "X": [1.05, 1.05, 1.0], "Δ": [1.1, 1.1, 1.06]}, "splitting_of_top_two_valence_bands_from_its_parents_under_this_strain_eV": 0.095, "small_cells_own_highest_level_above_the_valence_edge_eV": 0.04, "structure_before_relaxing": {"cell_A": [[8.323, 0.0, 0.0], [0.0, 11.77, 0.0], [0.0, 0.0, 8.169]], "symbols": ["Al", "As", "Ga", "As", "Ga", "As", "In", "As", "In", "As", "In", "As", "In", "As", "In", "As", "Al", "As", "Ga", "As", "Ga", "As", "Ga", "As", "Al", "As", "Ga", "As", "Ga", "As", "In", "As"], "positions_A": [[0.0, 0.0, 1.021], [0.0, 1.471, 3.063], [2.081, 2.942, 3.063], [2.081, 4.414, 1.021], [0.0, 0.0, 5.106], [0.0, 1.471, 7.148], [2.081, 2.942, 7.148], [2.081, 4.414, 5.106], [0.0, 5.885, 1.021], [0.0, 7.356, 3.063], [2.081, 8.828, 3.063], [2.081, 10.299, 1.021], [0.0, 5.885, 5.106], [0.0, 7.356, 7.148], [2.081, 8.828, 7.148], [2.081, 10.299, 5.106], [4.161, 0.0, 1.021], [4.161, 1.471, 3.063], [6.242, 2.942, 3.063], [6.242, 4.414, 1.021], [4.161, 0.0, 5.106], [4.161, 1.471, 7.148], [6.242, 2.942, 7.148], [6.242, 4.414, 5.106], [4.161, 5.885, 1.021], [4.161, 7.356, 3.063], [6.242, 8.828, 3.063], [6.242, 10.299, 1.021], [4.161, 5.885, 5.106], [4.161, 7.356, 7.148], [6.242, 8.828, 7.148], [6.242, 10.299, 5.106]]}, "structure_after_relaxing": {"cell_A": [[8.323, 0.0, 0.0], [0.0, 11.77, 0.0], [0.0, 0.0, 8.162]], "symbols": ["Al", "As", "Ga", "As", "Ga", "As", "In", "As", "In", "As", "In", "As", "In", "As", "In", "As", "Al", "As", "Ga", "As", "Ga", "As", "Ga", "As", "Al", "As", "Ga", "As", "Ga", "As", "In", "As"], "positions_A": [[-0.036, 0.045, 1.051], [-0.0, 1.527, 3.056], [2.117, 2.897, 3.066], [2.176, 4.396, 1.127], [-0.037, 0.057, 5.066], [-0.11, 1.422, 7.143], [2.108, 2.88, 7.142], [2.175, 4.398, 5.0], [-0.035, 5.819, 1.061], [-0.104, 7.485, 3.062], [2.123, 8.873, 3.061], [2.088, 10.513, 1.019], [-0.032, 5.824, 5.063], [0.008, 7.366, 7.144], [2.129, 8.869, 7.141], [2.09, 10.507, 5.101], [4.189, 0.034, 1.05], [4.162, 1.476, 3.055], [6.208, 2.884, 3.063], [6.146, 4.285, 1.02], [4.191, 0.046, 5.065], [4.264, 1.37, 7.142], [6.204, 2.875, 7.138], [6.153, 4.288, 5.1], [4.197, 5.816, 1.053], [4.273, 7.302, 3.057], [6.207, 8.878, 3.065], [6.226, 10.396, 1.126], [4.201, 5.819, 5.065], [4.166, 7.182, 7.144], [6.203, 8.862, 7.145], [6.225, 10.393, 5.005]]}}, "superlattice_before_relaxing": {"cell_A": [[8.323, 0.0, 0.0], [0.0, 11.77, 0.0], [0.0, 0.0, 32.577]], "symbols": ["Zn", "Se", "Zn", "Se", "Mg", "Se", "Mg", "Se", "Zn", "Se", "Zn", "Se", "Mg", "Se", "Zn", "Se", "Zn", "Se", "Mg", "Se", "Mg", "Se", "Mg", "Se", "Mg", "Se", "Zn", "Se", "Mg", "Se", "Mg", "Se", "Zn", "Se", "Zn", "Se", "Mg", "Se", "Mg", "Se", "Zn", "Se", "Zn", "Se", "Mg", "Se", "Zn", "Se", "Zn", "Se", "Mg", "Se", "Mg", "Se", "Mg", "Se", "Mg", "Se", "Zn", "Se", "Mg", "Se", "Mg", "Se", "Al", "As", "Ga", "As", "Ga", "As", "In", "As", "In", "As", "In", "As", "In", "As", "In", "As", "Al", "As", "Ga", "As", "Ga", "As", "Ga", "As", "Al", "As", "Ga", "As", "Ga", "As", "In", "As", "Al", "As", "Ga", "As", "Ga", "As", "In", "As", "In", "As", "In", "As", "In", "As", "In", "As", "Al", "As", "Ga", "As", "Ga", "As", "Ga", "As", "Al", "As", "Ga", "As", "Ga", "As", "In", "As"], "positions_A": [[0.028, 11.727, 1.04], [0.064, 1.46, 2.995], [2.06, 2.918, 3.006], [2.024, 4.449, 1.073], [0.011, 11.696, 5.052], [0.002, 1.382, 7.159], [2.071, 2.896, 7.144], [2.094, 4.354, 5.018], [0.03, 5.93, 1.04], [0.004, 7.45, 2.984], [2.071, 8.841, 3.007], [2.08, 10.31, 1.015], [0.037, 5.901, 5.052], [0.063, 7.374, 7.171], [2.062, 8.825, 7.152], [2.059, 10.173, 5.081], [4.135, 11.733, 1.043], [4.088, 1.481, 2.988], [6.252, 2.92, 3.015], [6.311, 4.517, 1.013], [4.118, 11.696, 5.049], [4.161, 1.397, 7.163], [6.253, 2.899, 7.143], [6.247, 4.43, 5.083], [4.15, 5.92, 1.042], [4.17, 7.508, 3.034], [6.263, 8.857, 3.012], [6.244, 10.389, 1.084], [4.148, 5.919, 5.049], [4.092, 7.427, 7.118], [6.244, 8.829, 7.162], [6.236, 10.25, 5.03], [0.028, 11.727, 9.167], [0.064, 1.46, 11.121], [2.06, 2.918, 11.132], [2.024, 4.449, 9.199], [0.011, 11.696, 13.178], [0.002, 1.382, 15.285], [2.071, 2.896, 15.27], [2.094, 4.354, 13.144], [0.03, 5.93, 9.166], [0.004, 7.45, 11.11], [2.071, 8.841, 11.133], [2.08, 10.31, 9.142], [0.037, 5.901, 13.179], [0.063, 7.374, 15.297], [2.062, 8.825, 15.278], [2.059, 10.173, 13.208], [4.135, 11.733, 9.169], [4.088, 1.481, 11.115], [6.252, 2.92, 11.141], [6.311, 4.517, 9.139], [4.118, 11.696, 13.175], [4.161, 1.397, 15.289], [6.253, 2.899, 15.269], [6.247, 4.43, 13.209], [4.15, 5.92, 9.168], [4.17, 7.508, 11.16], [6.263, 8.857, 11.139], [6.244, 10.389, 9.21], [4.148, 5.919, 13.176], [4.092, 7.427, 15.244], [6.244, 8.829, 15.288], [6.236, 10.25, 13.156], [8.287, 0.045, 17.303], [8.322, 1.527, 19.309], [2.117, 2.897, 19.318], [2.176, 4.396, 17.38], [8.286, 0.057, 21.319], [8.212, 1.422, 23.396], [2.108, 2.88, 23.394], [2.175, 4.398, 21.253], [8.288, 5.819, 17.314], [8.218, 7.485, 19.314], [2.123, 8.873, 19.313], [2.088, 10.513, 17.271], [8.29, 5.824, 21.316], [0.008, 7.366, 23.397], [2.129, 8.869, 23.393], [2.09, 10.507, 21.353], [4.189, 0.034, 17.302], [4.162, 1.476, 19.308], [6.208, 2.884, 19.315], [6.146, 4.285, 17.272], [4.191, 0.046, 21.318], [4.264, 1.37, 23.395], [6.204, 2.875, 23.39], [6.153, 4.288, 21.352], [4.197, 5.816, 17.305], [4.273, 7.302, 19.309], [6.207, 8.878, 19.318], [6.226, 10.396, 17.378], [4.201, 5.819, 21.318], [4.166, 7.182, 23.396], [6.203, 8.862, 23.397], [6.225, 10.393, 21.257], [8.287, 0.045, 25.465], [8.322, 1.527, 27.471], [2.117, 2.897, 27.48], [2.176, 4.396, 25.542], [8.286, 0.057, 29.481], [8.212, 1.422, 31.558], [2.108, 2.88, 31.556], [2.175, 4.398, 29.415], [8.288, 5.819, 25.476], [8.218, 7.485, 27.476], [2.123, 8.873, 27.475], [2.088, 10.513, 25.433], [8.29, 5.824, 29.478], [0.008, 7.366, 31.559], [2.129, 8.869, 31.555], [2.09, 10.507, 29.515], [4.189, 0.034, 25.464], [4.162, 1.476, 27.47], [6.208, 2.884, 27.477], [6.146, 4.285, 25.434], [4.191, 0.046, 29.48], [4.264, 1.37, 31.557], [6.204, 2.875, 31.552], [6.153, 4.288, 29.514], [4.197, 5.816, 25.467], [4.273, 7.302, 27.471], [6.207, 8.878, 27.48], [6.226, 10.396, 25.54], [4.201, 5.819, 29.48], [4.166, 7.182, 31.558], [6.203, 8.862, 31.559], [6.225, 10.393, 29.419]]}, "superlattice_after_relaxing": {"cell_A": [[8.323, 0.0, 0.0], [0.0, 11.77, 0.0], [0.0, 0.0, 32.577]], "symbols": ["Zn", "Se", "Zn", "Se", "Mg", "Se", "Mg", "Se", "Zn", "Se", "Zn", "Se", "Mg", "Se", "Zn", "Se", "Zn", "Se", "Mg", "Se", "Mg", "Se", "Mg", "Se", "Mg", "Se", "Zn", "Se", "Mg", "Se", "Mg", "Se", "Zn", "Se", "Zn", "Se", "Mg", "Se", "Mg", "Se", "Zn", "Se", "Zn", "Se", "Mg", "Se", "Zn", "Se", "Zn", "Se", "Mg", "Se", "Mg", "Se", "Mg", "Se", "Mg", "Se", "Zn", "Se", "Mg", "Se", "Mg", "Se", "Al", "As", "Ga", "As", "Ga", "As", "In", "As", "In", "As", "In", "As", "In", "As", "In", "As", "Al", "As", "Ga", "As", "Ga", "As", "Ga", "As", "Al", "As", "Ga", "As", "Ga", "As", "In", "As", "Al", "As", "Ga", "As", "Ga", "As", "In", "As", "In", "As", "In", "As", "In", "As", "In", "As", "Al", "As", "Ga", "As", "Ga", "As", "Ga", "As", "Al", "As", "Ga", "As", "Ga", "As", "In", "As"], "positions_A": [[-0.011, 11.773, 0.952], [0.054, 1.391, 3.015], [2.055, 2.828, 3.044], [2.005, 4.383, 1.13], [0.017, 11.617, 5.059], [-0.007, 1.307, 7.167], [2.065, 2.811, 7.146], [2.08, 4.285, 5.042], [-0.011, 5.868, 1.035], [-0.013, 7.356, 3.025], [2.059, 8.752, 3.035], [2.083, 10.361, 1.139], [0.018, 5.812, 5.074], [0.056, 7.294, 7.171], [2.063, 8.737, 7.156], [2.069, 10.098, 5.103], [4.164, 11.771, 1.007], [4.095, 1.428, 3.031], [6.253, 2.83, 2.996], [6.307, 4.345, 0.925], [4.131, 11.624, 5.06], [4.163, 1.331, 7.165], [6.252, 2.838, 7.12], [6.23, 4.358, 5.051], [4.165, 5.804, 1.006], [4.16, 7.404, 3.008], [6.253, 8.763, 3.018], [6.234, 10.347, 1.123], [4.131, 5.843, 5.05], [4.096, 7.336, 7.134], [6.243, 8.748, 7.151], [6.238, 10.174, 5.031], [0.025, 11.65, 9.177], [0.062, 1.377, 11.148], [2.059, 2.841, 11.12], [2.021, 4.366, 9.191], [0.034, 11.605, 13.204], [-0.008, 1.367, 15.306], [2.103, 2.875, 15.271], [2.085, 4.28, 13.127], [0.024, 5.841, 9.152], [0.001, 7.369, 11.085], [2.076, 8.751, 11.12], [2.083, 10.23, 9.14], [0.032, 5.824, 13.136], [0.084, 7.379, 15.177], [2.088, 8.869, 15.342], [2.093, 10.097, 13.176], [4.136, 11.662, 9.163], [4.098, 1.416, 11.111], [6.258, 2.849, 11.127], [6.302, 4.433, 9.126], [4.144, 11.606, 13.136], [4.176, 1.33, 15.252], [6.226, 2.888, 15.278], [6.244, 4.365, 13.193], [4.142, 5.836, 9.19], [4.17, 7.403, 11.211], [6.258, 8.774, 11.126], [6.239, 10.305, 9.2], [4.135, 5.831, 13.247], [4.095, 7.304, 15.394], [6.247, 8.788, 15.305], [6.249, 10.168, 13.144], [8.31, 0.027, 17.376], [8.33, 1.607, 19.3], [2.121, 2.997, 19.287], [2.198, 4.442, 17.31], [8.282, 0.152, 21.318], [8.213, 1.504, 23.396], [2.104, 2.964, 23.391], [2.176, 4.474, 21.245], [8.316, 5.849, 17.378], [8.216, 7.588, 19.306], [2.122, 8.968, 19.303], [2.084, 10.476, 17.165], [8.286, 5.902, 21.303], [0.007, 7.436, 23.399], [2.125, 8.948, 23.383], [2.083, 10.598, 21.347], [4.174, 0.017, 17.332], [4.154, 1.544, 19.282], [6.203, 2.976, 19.316], [6.124, 4.422, 17.331], [4.188, 0.135, 21.313], [4.261, 1.452, 23.398], [6.204, 2.953, 23.405], [6.152, 4.354, 21.371], [4.169, 5.899, 17.422], [4.268, 7.416, 19.363], [6.203, 8.997, 19.295], [6.237, 10.432, 17.3], [4.204, 5.895, 21.331], [4.166, 7.266, 23.392], [6.207, 8.941, 23.391], [6.226, 10.482, 21.258], [8.293, 0.119, 25.452], [8.328, 1.606, 27.445], [2.122, 2.977, 27.479], [2.18, 4.478, 25.541], [8.291, 0.145, 29.447], [8.222, 1.432, 31.542], [2.089, 2.886, 31.48], [2.18, 4.491, 29.412], [8.291, 5.904, 25.497], [8.221, 7.558, 27.517], [2.126, 8.952, 27.494], [2.088, 10.581, 25.439], [8.291, 5.915, 29.546], [0.007, 7.344, 31.714], [2.101, 8.86, 31.499], [2.085, 10.593, 29.546], [4.187, 0.106, 25.463], [4.163, 1.545, 27.472], [6.211, 2.957, 27.466], [6.147, 4.37, 25.438], [4.196, 0.141, 29.507], [4.263, 1.422, 31.605], [6.233, 2.879, 31.458], [6.154, 4.37, 29.492], [4.197, 5.897, 25.448], [4.277, 7.385, 27.43], [6.211, 8.958, 27.477], [6.23, 10.475, 25.537], [4.206, 5.924, 29.436], [4.161, 7.269, 31.477], [6.228, 8.849, 31.474], [6.238, 10.481, 29.42]]}, "run_times": ["r²SCAN+rVV10 relaxation of a strained layer in VASP, 2 runs (32 atoms): 1,368 to 2,142 s each on 16 vCPUs (AMD EPYC).", "r²SCAN and HSE06 levels of a strained layer in VASP, 2 runs (32 atoms): 1,874 to 2,408 s each on 16 vCPUs (AMD EPYC).", "r²SCAN levels of a strained layer, without and with spin–orbit coupling, in VASP, 2 runs (32 atoms): 533 to 944 s each on 16 vCPUs (AMD EPYC, Intel Xeon).", "r²SCAN relaxation of the superlattice in VASP (128 atoms): 1,714 s on 60 vCPUs (Intel Xeon)."]}